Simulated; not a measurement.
{"formula": "SrCoNi2", "space_group": "R-3m", "property": "magnetocrystalline anisotropy and orbital moments", "method": {"name": "r²SCAN with spin–orbit coupling, in the projected form, by second variation, summed by tetrahedra", "program": "dft", "known_error": "On 20 ferromagnetic metals in our tests, given their measured structures and orders, it had the measured easy direction for 16 and the anisotropy constant within a factor of two for 10, but another order can reverse its sign. r²SCAN has no unique form for spins that can tilt. On 60 random magnets with small cells, in the DFT code but with smearing, older PAW data and coarser k-meshes, the spin–orbit part in its multicollinear form, which we trust less, differed from the projected form's by a median of 21%, and had the other sign for 6. In the projected form, second variation came within 10% of self-consistent runs for 56 of the 58 of those that had both."}, "notes": ["These values belong to the calculated collinear order, which may well not be the real one, and another order would have others.", "The anisotropy is for 0 K, and includes the dipolar energy. We haven't tested the orbital moments against measurements.", "The remaining notes are on the crystal's structure and ground state.", "r²SCAN puts the magnetic metals Cr, Fe and Co too low in energy beside many of their compounds, so one that has been made can seem unstable, most of all where that element is among its competing phases.", "r²SCAN can give a metal moments that are too large, or that the real one lacks, and can choose the wrong order."], "caution": "The crystal's structure or ground state is in some doubt; see the notes after the results.", "structure": {"cell": {"a": 4.05, "c": 15.686}, "sites": [["Sr", "3a", 0, 0, 0], ["Co", "3b", 0, 0, 0.5], ["Ni", "6c", 0, 0, 0.1862]], "relaxed_in": "r²SCAN", "starting_structure": "a calculated one from the Alexandria database"}, "values": {"anisotropy_constant_MJ_per_m3": -0.8, "anisotropy_energy_meV_per_magnetic_atom": -0.12, "easy_plane_at_right_angles_to": "c", "direction_is_clear_of_the_k_point_error": true, "orbital_moments_μB": {"spins along c": {"Co": 0.055, "Ni": 0.038}, "spins along a": {"Co": 0.08, "Ni": 0.042}}}, "ground_state": {"method": "r²SCAN", "program": "dft", "energy_above_hull_meV_per_atom": 50, "magnetic_order": "antiferromagnetic", "kind_of_order_is_decided_in_this_method": false}, "notes_on_the_results": {"notes": ["In the calculated order, spins are parallel out to 4.72 Å, and opposed in all of the Co–Ni pairs at 4.92 Å and in all of the Ni–Ni pairs at 5.17 Å. The real crystal's pattern can be another.", "Spin–orbit coupling is added to the collinear state by second variation. In r²SCAN the spin moments within atomic spheres are Co ±1.95, Ni ±0.58 μB. The magnetic atoms are taken to be those of Co and Ni.", "The spins lie in the plane at right angles to c. Along c they cost 0.124 meV per magnetic atom more, so K = −0.80 MJ/m³, to within about 0.01 from the k-points and how they are summed.", "In meV per magnetic atom, the energy along a less that along c is made of −0.097 from spin–orbit coupling in second variation with smearing, +0.000 from removing the smearing and −0.027 from the dipolar fields between the atoms (without a sample's shape). Half the change in each element's spin–orbit energy is Sr −0.004, Co −0.035, Ni −0.056. That splits what two elements cause together equally between them, and would add up to the first part if second order were exact.", "Orbital moments are means over a site's atoms, projected on orthogonalised (Löwdin) atomic orbitals, in second variation, and positive where parallel to the atom's spin.", "The dipolar part is summed over the spin density of the run without spin–orbit coupling. It leaves out each atom's field on itself, taking an atom to be all the points that lie nearest to it. With touching spheres as the atoms, it would be −0.028 meV per magnetic atom, in place of −0.027.", "In its projected form, r²SCAN sees the spin density only along the direction that is being tested, so a tilt of the spins away from that direction has no exchange field.", "The finest k-mesh has 3,136 points. The directions' energies are summed on it by tetrahedra, which have no smearing but converge more slowly with the k-mesh. The density, the spin and orbital moments and the elements' shares have a Gaussian smearing of 0.1 eV. The PAW data and the cutoff, of 561 eV, are the defaults of the DFT code.", "The remaining notes are on the crystal's structure and ground state.", "The magnetic order is undecided, since the lowest states are too close to rank with confidence."]}, "run_times": {"this_property": ["r²SCAN single point (8 atoms, 392 k-points, spin-polarised): 41 s on 4 vCPUs (Intel Xeon).", "NumPy and SciPy, dipolar sum over the spin density: 5 s on 4 vCPUs (Intel Xeon).", "r²SCAN single point with force-theorem magnetic anisotropy, continued from the converged state, 2 runs (8 atoms, 392 k-points, spin-polarised): 2.0 min and 7.9 min (3,136-point k-mesh for the non-self-consistent bands) on 4 vCPUs (Intel Xeon).", "Together these used 43 vCPU-minutes."]}}